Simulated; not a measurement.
{"film": "Ru", "face": "Ru(10-11)", "precursor": "Ru(C2H5)Cp(CO)2", "co_reactants": ["O2"], "abbreviations": {"CpH": "cyclopentadiene, C5H6", "Cp": "cyclopentadienyl, C5H5"}, "about": "A calculated cycle of thermal atomic layer deposition (ALD), in growth on one face of the film itself, so it says nothing of nucleation on another material. Its values are calculated, and use a measurement only where they say so. The precursor and the process may never have been tried, and volatility wasn't calculated. * marks an adsorbed species, (g) a gas and (s) a solid. Formulas show which atoms are joined, and no multiple bonds.", "caveat": "In rev-vdW-DF2's tests of this slab with Cl, CO and an adatom, a finer k-mesh than the energies' moved an energy of adsorption by up to 0.02 eV (1.0%), a wider cell (where the site was the same) by 0.008 eV (0.4%), and more held layers by 0.09 eV (4.8%), where the percentages are of those energies' mean size.", "series": ["Thermal ALD on Ru(10-11) with O2, in which the metal's precursor changes", "Thermal ALD on Ru(10-11) from Ru(C2H5)Cp(CO)2, in which the co-reactant changes", "Thermal ALD from Ru(C2H5)Cp(CO)2 and O2, in which the film or its face changes"], "conditions": "Ru(C2H5)Cp(CO)2 at 10 Pa for 2 s, then O2 at 100 Pa for 10 s, each followed by 5 s in vacuum.", "method": {"slab": "The slab was cut from the crystal at rev-vdW-DF2's lattice (a = 2.711, c = 4.276 Å), and is 6.5 Å thick, with its lowest 50% of atoms held. In rev-vdW-DF2 its surface energy is 10% above that of the lowest face that was tried, (0001).", "dft": "Plane-wave PAW DFT in our DFT code. Each adsorbed fragment and each step was calculated alone on a slab about 11 to 14 Å wide. Learned potentials proposed poses and paths, and rev-vdW-DF2 gave the structures and the adsorbates' harmonic vibrations. r²SCAN+rVV10, optB88-vdW and RPBE are single points on those. optB88-vdW is close kin to rev-vdW-DF2, so their agreement shows little. RPBE has no dispersion, and can leave a molecule unbound on those structures, which acts as a false barrier to its landing, so its kinetics means little for bulky precursors.", "network": "The steps were listed by rule: the loss of each ligand, the scissions of small fragments, chosen transfers of H and of ligands, and the ways to volatile products. A step outside that list may be faster. A metal complex or silane that any of our cycles doses is taken only in the pose in which it lands, even where a step makes it on the face. Some have a form that is lower by 0.2 to about 2 eV, so such a step can be far too slow. A larger ligand breaks down only by the one or two routes that a rough search with the learned potential PET-MAD found easiest, and takes H in one order. That choice matters: for one Ru precursor, adding other cycles' carbon fragments cut the growth 7 to 600 times, and the precursor's own deposition thousands of times.", "rates": "Harmonic transition-state theory, on the adsorbates' own modes less a saddle's lowest, with those under 50 cm⁻¹ raised to that, and ideal gases with their full entropy. There's no tunnelling, and equivalent paths count once. Diffusion and a molecule's landing in its adsorbed state are assumed to have no barrier. An atom joins or leaves a solid, with no barrier, as a bare adatom. On a flat face a lone one usually lies well above the solid, so the last ligand may leave more easily at a real step or island. A metal atom can also do so with one of the face's O, as at a kink, and in a further run with one halogen. Either can give etching, which may or may not be real. Where DFT's layers of a compound film's own elements, or of Al or Zn, gather into islands, atoms also pass straight between those and the solids, which can speed etching as well as growth, though a step's values are a lone adatom's. Other atoms first have to leave theirs.", "simulation": "Our own mean-field rate equations, with 15 sites a nm² and nothing fitted to measurements, ran from the clean face for up to 100 cycles. Residues can go on building up for thousands, so even a growth that isn't marked as still changing may later fall, or stop. By-products never return, one with a metal, Si or B but no C or H leaves no faster than its vapour pressure in that functional allows (where it isn't also a reactant, and the calculated solids and 100 Pa of O2 can make it up; RPBE's is often many powers of ten above the others', and can give false etching), and the face keeps its structure. In a cycle, residues stay on top and block the face, and a solid that their chemical potentials favour is only noted. The precursor was also run by itself, on the steps that all its cycles on this face share, and once more with its metal's carbides, nitrides, oxides and phosphides free to grow and one atomic layer of the film within reach. Any carbon of its own can also become graphite, with no barrier, in a third such run, and in no other. In those three its own O, and its N except on a nitride, are crowded as its other fragments are. No other solid has a surface of its own, so the model can miss the growth of an oxide that ends a real window. The cycles ended sooner only where they repeated exactly, or were very slow to integrate. Any others are marked as still changing if their deposit varied by over 5% plus 0.005 atoms a nm² in the last 30, unless they swing. A swing's mean can depend on the time steps. Bare foreign adatoms that are under 1e-20 a site name no solid, unless the face also holds islands of them, or bare carbon chains.", "crowding": "A fragment's binding weakens as in DFT's layers of it, or of one with the same two or more atoms other than H, and steeply beyond the densest, which a small cell can make too sharp for a large ligand. Any other, and NH3, is raised by the layer's spreading pressure times its van der Waals footprint, and if it's volatile by at most its binding. Any attraction in DFT's layers is left out, unless single atoms gather into islands. A gas with a calculated vapour pressure counts as volatile above 1e-4 Pa, a sharp switch that can itself start or stop the growth. Only this cycle's own layers lend their curves, so another cycle on this face may crowd the same fragment differently. A molecule that may lie on top of the layer takes almost no room, so one that evaporates slowly can pile up past a layer. A metal complex's saddle is raised as its reactants are, and any other by the mean of its two sides. There are no hydrogen bonds between unlike species, so NH3 and H2O are hindered too much. In 5678 of our rev-vdW-DF2 calculations of a fragment or a saddle in a layer of another, made after this rule was chosen, the mean rise was 0.52 eV, and 0.80 eV by this rule, whose mean error was 0.50 eV (77% of the rises' mean size). 40% of those layers were of O, CO, Cl or F, and 75% on pure metals. A full layer can jam, since a step's products need their whole size in it, which can give a false lack of growth. Growth can be very sensitive to those sizes: making one residue 7% smaller cut one cycle's a hundredfold, and giving fragments that differ only in H their own sizes, in place of one, moved some onsets by over 200 K, in several functionals alike. The model also assumes that H crowds only H, that bare metal atoms crowd only each other, that a co-reactant's own O, N, halogen, Si, B, Al or Zn species crowd only each other (but for O beside a halide or oxide precursor), and that all the rest crowd each other. In DFT's layers those groups do crowd each other. The assumption stands in for a real layer's defects and for reactions on top of it, so the groups' amounts can add up to more than a real face holds. One further run has a single group. Where a layer was calculated in two cells, and its lone fragment binds more strongly in the wider one than in the narrower, that gain is left out, as is any smaller repulsion. Here an adsorbed metal atom with two or more O and nothing else is crowded as those O are, since by its footprint it would take the place of a layer of O. DFT's few cells of such oxides among O crowd them less than that, so their escape may be underestimated."}, "checks_against_measurements": ["This model missed our pass mark against published processes (70% of each outcome right, and temperatures within 50 K, better than guessing their median and 75% in order). So did an earlier version, whose cases guided its changes. It ran at its own doses, on flat faces, and is fitted to no case, but wasn't built blind to any. Growth counted, self-limited or not, at any temperature that the paper tried, unless one foreign solid stayed favoured. The figures are rev-vdW-DF2's. Its new cases are too few for a pass. Of 6 processes that grew the metal, it grew it in 3, but all of those are just old cases with one more dose. In 6 that grew an oxide or a nitride, it grew no metal, but nothing else either. For 7 precursors, its temperatures of decomposition were a mean 219 K from the published ones (42% of the absolute temperature; +162 K with its sign), or 120 K (23%; +40 K) if their carbon can become graphite, against 85 K for guessing their median. Many of the published ones are only upper bounds, and one is disputed. On the old cases, which are no test of the changes, it grew the metal in 19 of the 24 that did (RPBE in 4, and rev-vdW-DF2 in 2 if every adsorbate crowds every other), and wrongly in 3 of the 11 that didn't. It was off by 78 K (16%; +58 K) in 18 lowest reported temperatures of growth, against 47 K for guessing, and by 267 K (50%; +255 K) in 8 of decomposition, or 126 K (24%; +37 K) with graphite, against 86 K. Temperatures outside 50 to 650 °C count as those ends, and without graphite 9 of the 15 precursors didn't decompose below 650 °C. Most of the processes that grew the metal burn the ligands of Ru, Rh or Ir, and none confirms the model's growth from a chloride, or of a silicide or an aluminide.", "The model also missed our pass mark on published processes for Co, Cu, Ni, Pt, W and four nitrides, with no silicide or aluminide among them. They were listed beforehand, but the model was then changed after runs on closely related cycles, and a few weren't calculated. In rev-vdW-DF2 it grew the metal in 13 of 15 that did (7 if every adsorbate crowds every other, and 4 in RPBE), though two of those were only a Cu precursor's own decomposition. The count stayed at 13 until more of nitrogen's steps were added, which made it 14, but that came after these results had been seen, so the gain is no test. It grew the metal in just 2 of 12 more that had been set aside as poorer tests. It grew a conducting nitride in 2 of 10 that did, and only from 450 °C. Of 28 that gave an oxide, another nitride or nothing, it wrongly grew the conductor in 11 (4 with that crowding), and nothing in 14. With O₂ or O₃ as the only co-reactant, all 12 processes of Co, Cu, Ni and W really gave oxides, but it gave the metal in 7. It was off by a mean 122 K (23% of the absolute temperature; +89 K with its sign) in 11 lowest reported temperatures of growth, most of all on the nitrides, against 79 K for guessing their median. In 11 temperatures of decomposition, many only bounds and none on Cu or Ni, it was off by 264 K (51%; +264 K), or 135 K (26%; +84 K) with graphite, against 66 K. Those figures count as 650 °C the 2 that didn't grow below that, and the 7 that didn't decompose (1 with graphite).", "Against the tabulated enthalpies of 26 whole reactions of 12 precursors (halides, carbonyls and RuO₄), for each molecule of precursor, the mean absolute error was 1.57 eV (47% of the mean size) in rev-vdW-DF2, 1.59 (47%) in r²SCAN+rVV10, 1.94 (57%) in optB88-vdW and 1.76 (52%) in RPBE. Every one was too far uphill in every method, so the methods' spread doesn't show this error. VASP repeated three of them in all but RPBE, and was a further 0.05 to 0.36 eV uphill (2% to 13% of the error). In rev-vdW-DF2, 93 differences between them of over 0.3 eV (5.1 on average) were 15% off, and 95% had the right sign. So rev-vdW-DF2 missed our pass mark (0.5 eV and 15%). For 3 that burn two precursors' ligands, the mean absolute error was 5.53 eV (8.9% of the mean size) in rev-vdW-DF2, 4.46 (7.1%) in r²SCAN+rVV10, 5.67 (9.1%) in optB88-vdW and 4.88 (7.8%) in RPBE. So rev-vdW-DF2 missed our pass mark (the same).", "Against 15 barriers of small molecules on Ru, Rh, Ir and NiAl, derived from measurements (three are those of functionals that match molecular beams, one of them RPBE), the mean absolute error was 0.41 eV (46% of the mean size) in rev-vdW-DF2, 0.50 (55%) in r²SCAN+rVV10, 0.35 (39%) in optB88-vdW and 0.16 (18%) in RPBE. On average rev-vdW-DF2 put the 7 from the gas 0.56 eV (77%) too low, the 5 splittings on the surface 0.29 eV (31%) too low and the 3 recombinations 0.28 eV (22%) too high. In rev-vdW-DF2, 29 differences between them of over 0.2 eV (0.87 on average) were 58% off, and 86% had the right sign. So rev-vdW-DF2 missed our pass mark (0.2 eV and 25%, with differences under 50% off and 85% right in sign). RPBE met it. Trends between faces are barely tested. No measured case had a halogen, a precursor or a large ligand, or was on Mo or a silicide.", "Against 9 binding energies of H, O and small molecules on Ru, Rh and Ir, derived from measurements, the mean absolute error was 0.33 eV (29% of the mean size) in rev-vdW-DF2, 0.49 (43%) in r²SCAN+rVV10, 0.33 (29%) in optB88-vdW and 0.29 (25%) in RPBE. In rev-vdW-DF2, all of them were too strong. RPBE's error is mostly that of NH₃ and two alkanes, which it binds too weakly or not at all. In rev-vdW-DF2, 7 differences between them of over 0.2 eV (0.61 on average) were 25% off, and 100% had the right sign. So rev-vdW-DF2 missed our pass mark (0.2 eV and 25%, with differences under 50% off and 85% right in sign). Trends between faces are barely tested. No measured case had a halogen, a precursor or a large ligand, or was on Mo or a compound."], "this_network": {"fragments": 94, "steps": {"with a saddle": 169, "with no saddle on their lowest proposed path": 2, "with an estimated top": 5}, "layers": 13}, "how_steps_are_given": "Each functional's list is the reaction energy and the barrier (electronic, in eV), and log10 of the rate constant per second at 200, 300 and 400 °C. All are for the bare face, and count from reactants that lie apart, so crowding changes them. A rate is the constant times each reactant's coverage, and a landing's is for one site at its dose's pressure. The bonds and the prefactor are rev-vdW-DF2's, and the prefactor goes with the electronic barrier at 300 °C. The lists of fastest steps rank only scissions, chosen transfers and desorption, and not additions or most other reverse steps, which may be faster.", "cycle": {"simulation": "rev-vdW-DF2's at 300 °C", "outcome": "self-limited growth", "its last cycle's balance for each Ru atom, to two figures, without traces but with side reactions, which an endless supply of gas can make huge": "Ru(C2H5)Cp(CO)2(g) + 7.3 O2(g) → Ru(s) + 0.52 C2H4(g) + 7 CO2(g) + 0.91 CO(g) + 2.3 H2(g) + 1.6 H2O(g)", "route": "One closed route along that cycle's net flows, for one unit of Ru. Others run beside it, so its net reaction needn't be the balance.", "net": {"reaction": "Ru(C2H5)Cp(CO)2(g) + 71/8 O2(g) → Ru(s) + 9 CO2(g) + 13/4 H2(g) + 7/4 H2O(g)", "electronic energy, and free energy at 200, 300 and 400 °C with each gas at 1 bar, in eV": {"rev-vdW-DF2": [-36.4, -38.81, -39.24, -39.69], "r²SCAN+rVV10": [-35.71, -38.13, -38.56, -39.0], "optB88-vdW": [-36.44, -38.85, -39.28, -39.73], "RPBE": [-35.84, -38.25, -38.69, -39.13]}, "agreement": "The functionals agree on the sign at 300 °C, where they differ by up to 0.72 eV, or 2% of its mean size.", "by_other_methods": {"about": "Enthalpy at 298 K, partly from measurement. The gases and the solid's free atoms are in each method, in Gaussians, with rev-vdW-DF2's vibrations. The atoms condense by their elements' measured enthalpies of sublimation (CRC Handbook, 2000), and a compound forms from its elements in rev-vdW-DF2. It has no spin–orbit coupling, whose lowering of a heavy atom would put deposition further downhill. No rate or simulation uses it. Against the tabulated enthalpies of 12 reductions of gaseous halides and oxides by H₂, the mean absolute error was 0.46 eV (20% of the mean size) in ωB97M-V, 0.55 (23%) in ωB97M(2) and 0.35 (15%) in CCSD(T). So ωB97M-V missed our pass mark (0.5 eV and 15%). On the 26 reactions by which the slabs' methods were checked, the mean absolute error was 0.72 eV (21% of the mean size) in ωB97M-V, 0.85 (25%) in ωB97M(2) and 0.32 (9.4%) in CCSD(T). On the 3 that burn ligands, the mean absolute error was 1.68 eV (2.7% of the mean size) in ωB97M-V, 1.68 (2.7%) in ωB97M(2) and 0.32 (2.1%) in CCSD(T) (on the 1 that gave a value). No scored case had Rh or Ir.", "enthalpy_at_25_°C_eV": {"CCSD(T)": -38.48, "ωB97M-V": -38.32, "ωB97M(2)": -37.79}}}, "doses": [{"dose": "Ru(C2H5)Cp(CO)2", "sum": "Ru(C2H5)Cp(CO)2(g) + 2 O* → Ru(s) + 7/4 CCHCHC* + 2 CO2(g) + 13/4 H2(g)", "steps": [{"step": "Ru(C2H5)Cp(CO)2(g) → Ru(C2H5)Cp(CO)2*", "rev-vdW-DF2": [-3.6, 0.0, 3.7, 3.7, 3.6], "r²SCAN+rVV10": [-4.15, 0.0, 3.7, 3.7, 3.6], "optB88-vdW": [-3.28, 0.0, 3.7, 3.7, 3.6], "RPBE": [-0.73, 0.0, 3.7, 3.5, 2.5]}, {"step": "Ru(C2H5)Cp(CO)2* → Ru(cyclo[CCHCHCHCH])(C2H5)(CO)2* + H*", "rev-vdW-DF2": [-1.54, 0.13, 13.0, 13.1, 13.1], "r²SCAN+rVV10": [-1.69, 0.07, 13.0, 13.1, 13.1], "optB88-vdW": [-1.5, 0.23, 12.3, 12.5, 12.6], "RPBE": [-1.41, 0.28, 11.7, 12.0, 12.2], "bonds_at_the_saddle": "C–H 1.54 Å", "log10_prefactor": 14.3}, {"step": "Ru(cyclo[CCHCHCHCH])(C2H5)(CO)2* → Ru(C2H5)(CO)2* + cyclo[CCHCHCHCH]*", "rev-vdW-DF2": [0.03, 0.88, 5.0, 6.6, 7.8], "r²SCAN+rVV10": [-0.05, 0.95, 4.2, 6.0, 7.2], "optB88-vdW": [0.13, 0.83, 5.5, 7.1, 8.2], "RPBE": [0.0, 0.63, 7.6, 8.8, 9.6], "bonds_at_the_saddle": "Ru–C 3.21 Å", "log10_prefactor": 14.3}, {"step": "Ru(C2H5)(CO)2* → Ru(C2H5)(CO)* + CO*", "rev-vdW-DF2": [-0.13, 0.09, 11.9, 12.0, 12.2], "r²SCAN+rVV10": [-0.07, 0.12, 11.6, 11.8, 11.9], "optB88-vdW": [-0.09, 0.07, 12.2, 12.3, 12.4], "RPBE": [-0.21, 0.01, 12.8, 12.8, 12.8], "bonds_at_the_saddle": "Ru–C 2.79 Å", "log10_prefactor": 12.9}, {"step": "cyclo[CCHCHCHCH]* → CHCHCHCCH*", "rev-vdW-DF2": [-0.46, 0.46, 8.4, 9.3, 9.8], "r²SCAN+rVV10": [-0.54, 0.48, 8.2, 9.1, 9.7], "optB88-vdW": [-0.4, 0.49, 8.1, 9.0, 9.6], "RPBE": [-0.42, 0.47, 8.4, 9.2, 9.8], "bonds_at_the_saddle": "C–C 1.89 Å", "log10_prefactor": 13.3}, {"step": "Ru(C2H5)(CO)* → Ru(C2H5)* + CO*", "rev-vdW-DF2": [-0.28, 0.07, 12.1, 12.3, 12.5], "r²SCAN+rVV10": [-0.21, 0.11, 11.7, 11.9, 12.1], "optB88-vdW": [-0.36, 0.0, 13.0, 13.1, 13.1], "RPBE": [-0.51, 0.0, 13.0, 13.1, 13.1], "bonds_at_the_saddle": "Ru–C 2.53 Å", "log10_prefactor": 12.9}, {"step": "CHCHCHCCH* → CHCCHCHC* + H*", "rev-vdW-DF2": [-0.4, 0.37, 10.4, 10.9, 11.3], "r²SCAN+rVV10": [-0.46, 0.38, 10.2, 10.8, 11.2], "optB88-vdW": [-0.36, 0.38, 10.2, 10.8, 11.2], "RPBE": [-0.41, 0.36, 10.4, 11.0, 11.4], "bonds_at_the_saddle": "C–H 1.61 Å", "log10_prefactor": 14.2}, {"step": "CHCCHCHC* → CCHCHC* + CH*", "rev-vdW-DF2": [-1.01, 0.57, 7.2, 8.2, 9.0], "r²SCAN+rVV10": [-1.15, 0.56, 7.3, 8.3, 9.0], "optB88-vdW": [-0.9, 0.65, 6.3, 7.5, 8.3], "RPBE": [-0.92, 0.62, 6.7, 7.8, 8.5], "bonds_at_the_saddle": "C–C 1.89 Å", "log10_prefactor": 13.2}, {"step": "Ru(C2H5)* → Ru(C2H4)* + H*", "rev-vdW-DF2": [-0.32, 0.28, 10.3, 10.7, 10.9], "r²SCAN+rVV10": [-0.42, 0.25, 10.6, 10.9, 11.1], "optB88-vdW": [-0.24, 0.37, 9.3, 9.9, 10.2], "RPBE": [-0.1, 0.43, 8.7, 9.3, 9.8], "bonds_at_the_saddle": "C–H 1.56 Å", "log10_prefactor": 13.1}, {"step": "Ru(C2H4)* → Ru* + C2H4*", "note": "Its top is the highest of several saddles.", "rev-vdW-DF2": [-0.1, 0.36, 8.7, 9.3, 9.7], "r²SCAN+rVV10": [-0.11, 0.33, 9.1, 9.5, 9.9], "optB88-vdW": [-0.01, 0.44, 7.9, 8.6, 9.0], "RPBE": [0.25, 0.7, 5.1, 6.3, 7.1], "bonds_at_the_saddle": "Ru–C 2.23 Å", "log10_prefactor": 12.4}, {"step": "C2H4* → CH2CH* + H*", "rev-vdW-DF2": [-0.28, 0.34, 10.5, 10.9, 11.2], "r²SCAN+rVV10": [-0.34, 0.35, 10.5, 10.9, 11.2], "optB88-vdW": [-0.21, 0.41, 9.8, 10.3, 10.7], "RPBE": [-0.24, 0.42, 9.7, 10.3, 10.7], "bonds_at_the_saddle": "C–H 1.53 Å", "log10_prefactor": 13.9}, {"step": "CH2CH* → C2H2* + H*", "rev-vdW-DF2": [-0.68, 0.08, 13.0, 13.1, 13.1], "r²SCAN+rVV10": [-0.77, 0.1, 12.9, 12.9, 12.9], "optB88-vdW": [-0.56, 0.11, 12.8, 12.9, 12.9], "RPBE": [-0.54, 0.19, 11.9, 12.1, 12.3], "bonds_at_the_saddle": "C–H 1.52 Å", "log10_prefactor": 13.8}, {"step": "C2H2* → CHC* + H*", "rev-vdW-DF2": [-0.27, 0.56, 8.4, 9.3, 9.9], "r²SCAN+rVV10": [-0.35, 0.57, 8.3, 9.2, 9.8], "optB88-vdW": [-0.2, 0.58, 8.3, 9.2, 9.8], "RPBE": [-0.2, 0.61, 7.9, 8.9, 9.6], "bonds_at_the_saddle": "C–H 1.49 Å", "log10_prefactor": 14.2}, {"step": "CO* + O* → CO2*", "times": "2", "rev-vdW-DF2": [1.28, 1.52, -3.3, -0.5, 1.5], "r²SCAN+rVV10": [1.24, 1.58, -4.0, -1.0, 1.0], "optB88-vdW": [1.27, 1.46, -2.7, 0.1, 2.0], "RPBE": [1.4, 1.51, -3.2, -0.4, 1.6], "bonds_at_the_saddle": "C–O 1.68 Å", "log10_prefactor": 12.9}, {"step": "CO2* → CO2(g)", "times": "2", "rev-vdW-DF2": [0.86, 0.86, 7.4, 9.0, 10.1], "r²SCAN+rVV10": [1.14, 1.14, 4.4, 6.5, 8.0], "optB88-vdW": [0.79, 0.79, 8.1, 9.6, 10.6], "RPBE": [-0.15, 0.0, 13.0, 13.1, 13.1], "log10_prefactor": 16.5}, {"step": "CH* → C* + H*", "times": "1/2", "rev-vdW-DF2": [-0.12, 0.9, 5.1, 6.6, 7.6], "r²SCAN+rVV10": [-0.23, 0.88, 5.3, 6.8, 7.8], "optB88-vdW": [-0.03, 1.01, 4.0, 5.7, 6.8], "RPBE": [-0.03, 0.97, 4.4, 6.0, 7.1], "bonds_at_the_saddle": "C–H 1.47 Å", "log10_prefactor": 14.5}, {"step": "CH* + C* → CHC*", "times": "1/2", "rev-vdW-DF2": [1.05, 1.58, -3.8, -0.8, 1.3], "r²SCAN+rVV10": [1.2, 1.72, -5.2, -2.0, 0.2], "optB88-vdW": [0.97, 1.55, -3.5, -0.6, 1.4], "RPBE": [0.96, 1.52, -3.1, -0.3, 1.7], "bonds_at_the_saddle": "C–C 1.92 Å", "log10_prefactor": 13.1}, {"step": "2 CHC* → CCHCHC*", "times": "3/4", "rev-vdW-DF2": [-0.2, 1.27, -0.8, 1.6, 3.3], "r²SCAN+rVV10": [-0.11, 1.41, -2.3, 0.4, 2.2], "optB88-vdW": [-0.28, 1.22, -0.3, 2.0, 3.6], "RPBE": [-0.21, 1.32, -1.3, 1.1, 2.9], "bonds_at_the_saddle": "C–C 2.02 Å", "log10_prefactor": 12.8}, {"step": "2 H* → H2*, with no saddle by assumption", "times": "13/4", "note": "Many starts of H2* fell apart as they relaxed on the learned potential PET-MAD, so the simulation lets it split and rejoin with no saddle, beside any path that has one. DFT didn't test that.", "reaction_energy_eV": {"rev-vdW-DF2": 0.81, "r²SCAN+rVV10": 0.92, "optB88-vdW": 0.74, "RPBE": 0.74}}, {"step": "H2* → H2(g)", "times": "13/4", "rev-vdW-DF2": [0.53, 0.53, 9.0, 9.9, 10.5], "r²SCAN+rVV10": [0.68, 0.68, 7.4, 8.6, 9.4], "optB88-vdW": [0.47, 0.47, 9.6, 10.4, 10.9], "RPBE": [0.32, 0.32, 11.3, 11.8, 12.1], "log10_prefactor": 14.6}, {"step": "Ru* → Ru(s)", "reaction_energy_eV": {"rev-vdW-DF2": -0.82, "r²SCAN+rVV10": -0.86, "optB88-vdW": -0.75, "RPBE": -0.7}}]}, {"dose": "O2", "sum": "7/4 CCHCHC* + 71/8 O2(g) → 7 CO2(g) + 7/4 H2O(g) + 2 O*", "steps": [{"step": "CCHCHC* → 2 CHC*", "times": "7/4", "rev-vdW-DF2": [0.2, 1.47, -1.1, 1.5, 3.4], "r²SCAN+rVV10": [0.11, 1.52, -1.6, 1.1, 3.0], "optB88-vdW": [0.28, 1.5, -1.4, 1.2, 3.1], "RPBE": [0.21, 1.53, -1.7, 1.0, 2.9], "bonds_at_the_saddle": "C–C 2.02 Å", "log10_prefactor": 14.5}, {"step": "O2(g) → O2*", "times": "71/8", "rev-vdW-DF2": [-2.42, 0.0, 5.2, 5.1, 5.1], "r²SCAN+rVV10": [-2.37, 0.0, 5.2, 5.1, 5.1], "optB88-vdW": [-2.47, 0.0, 5.2, 5.1, 5.1], "RPBE": [-1.76, 0.0, 5.2, 5.1, 5.1]}, {"step": "O2* → 2 O*, with no saddle by assumption", "times": "71/8", "note": "Many starts of O2* fell apart as they relaxed on the learned potential PET-MAD, so the simulation lets it split and rejoin with no saddle, beside any path that has one. DFT didn't test that.", "reaction_energy_eV": {"rev-vdW-DF2": -3.86, "r²SCAN+rVV10": -4.11, "optB88-vdW": -3.81, "RPBE": -3.61}}, {"step": "CHC* + O* → CHCO*", "times": "7/2", "rev-vdW-DF2": [0.94, 1.72, -5.5, -2.3, -0.1], "r²SCAN+rVV10": [0.98, 1.86, -7.0, -3.6, -1.1], "optB88-vdW": [0.91, 1.64, -4.6, -1.6, 0.6], "RPBE": [0.93, 1.72, -5.6, -2.4, -0.1], "bonds_at_the_saddle": "C–O 1.89 Å", "log10_prefactor": 12.8}, {"step": "CHCO* → CO* + CH*", "times": "7/2", "rev-vdW-DF2": [0.44, 8.9, 9.8, 10.3], "r²SCAN+rVV10": [-1.23, 0.53, 8.0, 9.0, 9.6], "optB88-vdW": [-1.2, 0.41, 9.2, 10.0, 10.5], "RPBE": [-1.37, 0.18, 11.7, 12.1, 12.3], "bonds_at_the_saddle": "C–C 1.73 Å", "log10_prefactor": 13.6}, {"step": "CH* + O* → HCO*", "times": "7/2", "rev-vdW-DF2": [1.33, 1.9, -7.3, -3.7, -1.2], "r²SCAN+rVV10": [1.44, 2.04, -8.8, -5.0, -2.3], "optB88-vdW": [1.26, 1.81, -6.4, -3.0, -0.6], "RPBE": [1.3, 1.89, -7.3, -3.7, -1.2], "bonds_at_the_saddle": "C–O 1.90 Å", "log10_prefactor": 12.9}, {"step": "HCO* → CO* + H*", "times": "7/2", "rev-vdW-DF2": [-0.67, 0.53, 9.0, 9.8, 10.4], "r²SCAN+rVV10": [-0.71, 0.48, 9.5, 10.3, 10.8], "optB88-vdW": [-0.6, 0.59, 8.3, 9.2, 9.9], "RPBE": [-0.81, 0.52, 9.1, 9.9, 10.5], "bonds_at_the_saddle": "C–H 1.49 Å", "log10_prefactor": 14.5}, {"step": "CO* + O* → CO2*", "times": "7", "values": "as above"}, {"step": "CO2* → CO2(g)", "times": "7", "values": "as above"}, {"step": "H* + O* → OH*", "times": "7/2", "rev-vdW-DF2": [0.59, 1.33, -0.3, 2.1, 3.8], "r²SCAN+rVV10": [0.61, 1.43, -1.4, 1.2, 3.0], "optB88-vdW": [0.55, 1.32, -0.2, 2.1, 3.8], "RPBE": [0.6, 1.34, -0.4, 2.0, 3.7], "bonds_at_the_saddle": "O–H 1.35 Å", "log10_prefactor": 13.8}, {"step": "2 OH* → H2O* + O*", "times": "7/4", "rev-vdW-DF2": [0.23, 0.61, 6.4, 7.5, 8.3], "r²SCAN+rVV10": [0.36, 0.72, 5.2, 6.5, 7.4], "optB88-vdW": [0.21, 0.56, 6.9, 7.9, 8.6], "RPBE": [-0.07, 0.46, 8.0, 8.8, 9.4], "bonds_at_the_saddle": "O–H 1.05 Å, H–O 1.48 Å", "log10_prefactor": 12.8}, {"step": "H2O* → H2O(g)", "times": "7/4", "rev-vdW-DF2": [0.65, 0.65, 8.6, 9.6, 10.3], "r²SCAN+rVV10": [0.78, 0.78, 7.3, 8.5, 9.4], "optB88-vdW": [0.66, 0.66, 8.5, 9.6, 10.2], "RPBE": [0.26, 0.26, 12.8, 13.1, 13.1], "log10_prefactor": 15.4}]}]}, "competing_reactions": {"fastest_steps_of_each_reactant_and_ligand": {"Ru(C2H5)Cp(CO)2*": [{"step": "Ru(C2H5)Cp(CO)2* → Ru(cyclo[CCHCHCHCH])(C2H5)(CO)2* + H*", "values": "as above"}, {"step": "Ru(C2H5)Cp(CO)2* → Ru(C2H5)(CO)2* + (Cp)*", "note": "Its top is the highest of several saddles.", "rev-vdW-DF2": [-1.52, 0.24, 10.7, 11.1, 11.4], "r²SCAN+rVV10": [-1.71, 0.27, 10.5, 11.0, 11.3], "optB88-vdW": [-1.42, 0.24, 10.8, 11.2, 11.5], "RPBE": [-1.45, 0.28, 10.4, 10.9, 11.2], "bonds_at_the_saddle": "Ru–C 2.17 Å", "log10_prefactor": 13.3}, {"step": "Ru(C2H5)Cp(CO)2* → Ru(C2H5)Cp(CO)* + CO*", "rev-vdW-DF2": [0.4, 8.3, 9.1, 9.7], "r²SCAN+rVV10": [-1.3, 0.44, 7.9, 8.8, 9.5], "optB88-vdW": [0.25, 10.0, 10.5, 10.9], "RPBE": [-1.4, 0.18, 10.7, 11.1, 11.4], "bonds_at_the_saddle": "Ru–C 2.17 Å", "log10_prefactor": 12.7}, {"step": "Ru(C2H5)Cp(CO)2* → Ru(C2H5)Cp(CO)2(g)", "rev-vdW-DF2": [3.6, 3.6, -18.7, -11.9, -7.2], "r²SCAN+rVV10": [4.15, 4.15, -24.6, -16.8, -11.3], "optB88-vdW": [3.28, 3.28, -15.4, -9.2, -4.9], "RPBE": [0.73, 0.73, 11.8, 13.1, 13.1], "log10_prefactor": 19.7}], "O2*": [{"step": "O2* → 2 O*", "note": "Its lowest proposed path had no saddle. Any further barrier is the height of a pose on that path over the lowest one.", "rev-vdW-DF2": [-3.86, 0.0, 13.0, 13.1, 13.1], "r²SCAN+rVV10": [-4.11, 0.0, 13.0, 13.1, 13.1], "optB88-vdW": [-3.81, 0.0, 13.0, 13.1, 13.1], "RPBE": [-3.61, 0.0, 13.0, 13.1, 13.1], "log10_prefactor": 13.1}, {"step": "O2* → O2(g)", "rev-vdW-DF2": [2.42, 2.42, -9.1, -4.7, -1.7], "r²SCAN+rVV10": [2.37, 2.37, -8.6, -4.3, -1.3], "optB88-vdW": [2.47, 2.47, -9.6, -5.1, -2.0], "RPBE": [1.76, 1.76, -2.1, 1.1, 3.3], "log10_prefactor": 16.6}], "C2H5*": [{"step": "C2H5* → C2H4* + H*", "rev-vdW-DF2": [-0.48, 0.23, 11.5, 11.7, 11.9], "r²SCAN+rVV10": [-0.56, 0.21, 11.7, 11.8, 12.0], "optB88-vdW": [-0.41, 0.31, 10.6, 11.0, 11.3], "RPBE": [-0.31, 0.36, 10.1, 10.6, 10.9], "bonds_at_the_saddle": "C–H 1.52 Å", "log10_prefactor": 13.7}, {"step": "C2H5* → CH3CH* + H*", "rev-vdW-DF2": [-0.51, 0.26, 11.4, 11.7, 11.9], "r²SCAN+rVV10": [-0.56, 0.27, 11.3, 11.6, 11.9], "optB88-vdW": [-0.43, 0.32, 10.8, 11.2, 11.5], "RPBE": [-0.5, 0.28, 11.2, 11.5, 11.8], "bonds_at_the_saddle": "C–H 1.56 Å", "log10_prefactor": 14.0}, {"step": "C2H5* → CH2* + CH3*", "rev-vdW-DF2": [-0.52, 0.92, 4.0, 5.6, 6.8], "r²SCAN+rVV10": [-0.63, 0.98, 3.3, 5.1, 6.3], "optB88-vdW": [-0.39, 0.94, 3.8, 5.5, 6.6], "RPBE": [-0.31, 0.97, 3.4, 5.1, 6.4], "bonds_at_the_saddle": "C–C 2.05 Å", "log10_prefactor": 13.7}], "(Cp)*": [{"step": "(Cp)* → cyclo[CCHCHCHCH]* + H*", "rev-vdW-DF2": [0.01, 0.65, 7.5, 8.5, 9.2], "r²SCAN+rVV10": [-0.04, 0.68, 7.2, 8.2, 9.0], "optB88-vdW": [0.06, 0.69, 7.1, 8.1, 8.9], "RPBE": [0.04, 0.68, 7.2, 8.2, 9.0], "bonds_at_the_saddle": "C–H 1.65 Å", "log10_prefactor": 14.2}, {"step": "(Cp)* → CHCHCHCHCH*", "rev-vdW-DF2": [-0.06, 0.56, 7.4, 8.4, 9.1], "r²SCAN+rVV10": [-0.18, 0.58, 7.2, 8.2, 8.9], "optB88-vdW": [0.01, 0.6, 7.0, 8.1, 8.8], "RPBE": [-0.07, 0.58, 7.2, 8.2, 9.0], "bonds_at_the_saddle": "C–C 1.94 Å", "log10_prefactor": 13.3}, {"step": "(Cp)* + O* → cyclo[CCHCHCHCH]* + OH*", "rev-vdW-DF2": [0.6, 1.48, -1.7, 0.9, 2.7], "r²SCAN+rVV10": [0.57, 1.55, -2.4, 0.3, 2.3], "optB88-vdW": [0.61, 1.45, -1.4, 1.2, 3.0], "RPBE": [0.64, 1.44, -1.3, 1.3, 3.1], "bonds_at_the_saddle": "C–H 1.45 Å, H–O 1.19 Å", "log10_prefactor": 13.9}], "CO*": [{"step": "CO* → C* + O*", "rev-vdW-DF2": [-0.78, 1.51, -3.3, -0.5, 1.4], "r²SCAN+rVV10": [-0.95, 1.5, -3.2, -0.5, 1.4], "optB88-vdW": [-0.69, 1.59, -4.1, -1.3, 0.8], "RPBE": [-0.52, 1.73, -5.6, -2.5, -0.3], "bonds_at_the_saddle": "C–O 1.76 Å", "log10_prefactor": 12.7}, {"step": "CO* → CO(g)", "rev-vdW-DF2": [2.19, 2.19, -6.9, -2.9, -0.2], "r²SCAN+rVV10": [2.37, 2.37, -8.8, -4.5, -1.5], "optB88-vdW": [2.07, 2.07, -5.6, -1.8, 0.7], "RPBE": [1.63, 1.63, -0.9, 2.0, 4.0], "log10_prefactor": 16.3}]}, "the_precursor_alone": {"about": "One dose and purge of the precursor on the clean face at 400 °C, in rev-vdW-DF2's simulation.", "gases_given_off_less_taken_up_per_nm2": {"H2(g)": 7.1, "CO(g)": 6.3, "Ru(C2H5)Cp(CO)2(g)": -3.1, "C2H4(g)": 2.1}, "left_on_each_nm2": {"CCHCHC*": 4.4, "C2*": 0.079}, "one_of_its_routes": "Ru(C2H5)Cp(CO)2(g) → Ru(s) + 5/4 CCHCHC* + C2H4(g) + 2 CO(g) + 7/4 H2(g)", "steps": [{"step": "Ru(C2H5)Cp(CO)2(g) → Ru(C2H5)Cp(CO)2*", "values": "as above"}, {"step": "Ru(C2H5)Cp(CO)2* → Ru(cyclo[CCHCHCHCH])(C2H5)(CO)2* + H*", "values": "as above"}, {"step": "Ru(cyclo[CCHCHCHCH])(C2H5)(CO)2* → Ru(C2H5)(CO)2* + cyclo[CCHCHCHCH]*", "values": "as above"}, {"step": "Ru(C2H5)(CO)2* → Ru(C2H5)(CO)* + CO*", "values": "as above"}, {"step": "cyclo[CCHCHCHCH]* → CHCHCHCCH*", "values": "as above"}, {"step": "Ru(C2H5)(CO)* → Ru(C2H5)* + CO*", "values": "as above"}, {"step": "CHCHCHCCH* → CHCCHCHC* + H*", "values": "as above"}, {"step": "CHCCHCHC* → CCHCHC* + CH*", "values": "as above"}, {"step": "Ru(C2H5)* → Ru(C2H4)* + H*", "values": "as above"}, {"step": "Ru(C2H4)* → Ru* + C2H4*", "values": "as above"}, {"step": "C2H4* → C2H4(g)", "rev-vdW-DF2": [1.64, 1.64, -0.6, 2.4, 4.5], "r²SCAN+rVV10": [1.9, 1.9, -3.4, 0.1, 2.6], "optB88-vdW": [1.51, 1.51, 0.8, 3.6, 5.5], "RPBE": [0.77, 0.77, 8.6, 10.1, 11.0], "log10_prefactor": 16.9}, {"step": "CO* → CO(g)", "times": "2", "values": "as above"}, {"step": "CH* → C* + H*", "times": "1/2", "values": "as above"}, {"step": "CH* + C* → CHC*", "times": "1/2", "values": "as above"}, {"step": "2 CHC* → CCHCHC*", "times": "1/4", "values": "as above"}, {"step": "2 H* → H2*, with no saddle by assumption", "times": "7/4", "values": "as above"}, {"step": "H2* → H2(g)", "times": "7/4", "values": "as above"}, {"step": "Ru* → Ru(s)", "values": "as above"}]}, "by_thermodynamics": {"about": "Each reactant's most favourable overall reaction by itself or with the film, whatever its rate, among the calculated solids and this network's gases, by rev-vdW-DF2's free energy at 300 °C.", "Ru(C2H5)Cp(CO)2": {"reaction": "Ru(C2H5)Cp(CO)2(g) → Ru(s) + 11/2 C(s) + CO2(g) + 5/2 CH4(g)", "electronic energy, and free energy at 200, 300 and 400 °C with each gas at 1 bar, in eV": {"rev-vdW-DF2": [-3.8, -5.16, -5.42, -5.66], "r²SCAN+rVV10": [-3.84, -5.2, -5.46, -5.7], "optB88-vdW": [-3.78, -5.14, -5.4, -5.64], "RPBE": [-3.04, -4.4, -4.66, -4.9]}, "agreement": "The functionals agree on the sign at 300 °C, where they differ by up to 0.80 eV, or 15% of its mean size."}, "O2": {"reaction": "Ru(s) + O2(g) → RuO2(s)", "electronic energy, and free energy at 200, 300 and 400 °C with each gas at 1 bar, in eV": {"rev-vdW-DF2": [-3.52, -2.56, -2.37, -2.18], "r²SCAN+rVV10": [-3.73, -2.77, -2.58, -2.4], "optB88-vdW": [-3.79, -2.83, -2.64, -2.45], "RPBE": [-2.5, -1.54, -1.35, -1.16]}, "agreement": "The functionals agree on the sign at 300 °C, where they differ by up to 1.29 eV, or 58% of its mean size."}}, "decomposition_in_the_gas": {"method": "Single points in Gaussian bases in our DFT code, on PBE0-D3(BJ) structures, for the single steps that a search with the learned potential OrbMol-v2 found likeliest. Saddles have transition-state theory's rates, and bonds that break without one a ceiling, from rejoining at every collision. The rates are for 10 Pa of the vapour in 100 Pa of N2, and are forward ones alone, so less is lost where the products rejoin. Surfaces, chains and routes of several steps aren't counted, and can be far faster. Against 5 measured rates of silanes' and aluminium alkyls' eliminations at high pressure, the rates were off by a mean factor of 18.1 in ωB97M-V, 19.8 in PBE0-D3(BJ) and 86.0 in r²SCAN-D4. As free-energy barriers, in ωB97M-V, 8 differences between them of over 0.2 eV (0.68 on average) were 29% off, and 100% had the right sign. So ωB97M-V missed our pass mark (tenfold, with differences under 50% off and 85% right in sign). No transition metal's rate was checked, nor the slowing at low pressure. These rates aren't in the simulation.", "Ru(C2H5)Cp(CO)2": {"fastest_at_400_°C": "Ru(C2H5)Cp(CO)2 → Ru(C2H5)Cp(CO) + CO", "doubts": ["Some of these results are doubtful; see the notes after them."], "log10 of a ceiling on the calculated channels' forward rate per second at 200, 300 and 400 °C": {"ωB97M-V": [3.2, 5.5, 6.3], "PBE0-D3(BJ)": [0.2, 3.3, 5.4], "r²SCAN-D4": [-1.3, 2.2, 4.7], "ωB97M(2)": [2.0, 4.7, 6.1], "CCSD(T)": [2.4, 5.0, 6.2]}, "notes_on_the_results": {"doubts": ["In Ru(C2H5)Cp(CO) a C–H bond fills the empty site, and has to be displaced for the products to rejoin, so the ceiling may be far too high."]}}, "O2": {"fastest_at_400_°C": "O2 → 2 O", "log10 of a ceiling on the calculated channels' forward rate per second at 200, 300 and 400 °C": {"ωB97M-V": [-48.3, -38.7, -32.0], "PBE0-D3(BJ)": [-49.1, -39.4, -32.5], "r²SCAN-D4": [-51.4, -41.2, -34.1], "ωB97M(2)": [-47.9, -38.4, -31.7], "CCSD(T)": [-45.8, -36.6, -30.2]}}}}, "simulated_growth": {"about": "Simulated every 25 °C. Growth is the metal's atoms a nm² in the last cycle, and counts from 0.15. It's unlimited, as in chemical vapour deposition, if it's over 30 or if a dose of the precursor by itself still deposits over a quarter as much after 200 to 1,900 s of it, on the shared steps, which lack any traps or routes that this cycle's add. That deposit may then still be changing, by tenfold or more. What one reactant deposits otherwise is named at about that share, and etching is a net loss of the metal. Such rates assume an endless supply of gas. Self-limited growth needn't be saturated, since the cycle may clear the residues that stop a reactant by itself. A window is where growth is self-limited, the metal's share of the deposit is within 9 at.% of the film's, the precursor doesn't go on depositing with its residues, and no foreign solid is named. One is named only if it's favoured at the end of every dose (in unlimited growth, of the precursor's), among the elements and the incomplete set of compounds, nearly all binary, that were calculated. The face also has to hold over one atom a nm² of each of its foreign elements, even if only in whole ligands, so a solid may be favoured within a window too. Of several, the one that gains most for each of its atoms is named, though another may be more stable. Wherever growth passed those tests as self-limited, up to five cycles were also run with the precursor's dose 100 times as long, and likewise with that of any co-reactant with Al or Zn. The precursor's part of a deposit is its metal, and that co-reactant's is all the rest. Unless that part was then under 4.5 atoms a nm², or under 7.5 times the usual growth, whole runs followed with the dose 10 and 100 times as long, and one that swings gives its mean. A rise from one length to the next is steep if each usual dose's length adds over 0.15 atoms a nm², and over a quarter of the usual growth. Growth doesn't count as self-limited where that part passes 45 atoms a nm² (80 for the precursor on a metal, with a co-reactant of Si or B, or with one of Al or Zn where the precursor alone deposits under 0.15) with or after a steep rise, even if it then levels off. Where the hundredfold dose gave under 45, but over 13.5 and over 22.5 times the usual growth, a dose 1,000 times as long was run too, which counts only if its own rise is steep. All those runs start from the clean face, which a longer dose can poison sooner, so a rise can be missed. The amounts are given up to 400 °C, and not for the further runs. All four functionals put every checked deposition from a halide, a carbonyl or RuO4 too far uphill, by about half of its enthalpy's mean size, so a lack of growth, or etching, may be false even where they agree.", "doubt": "The precursor's carbon has no sink in the model's main runs, so any that stays shuts the face, and limits the growth by assumption. A lack of deposition by the precursor alone, or a window's upper end, is therefore no sign that it's stable. In the other limit, if its carbon can also become graphite with no barrier, which may be too easy, the precursor alone first goes on depositing at 325 °C in rev-vdW-DF2. Only bare C atoms and chains become graphite, so any other fragments can jam the face, and delay that by over 100 K. RuO3 leaves as fast as its vapour pressure in the model allows at 625 to 650 °C in r²SCAN+rVV10. That rate is an upper bound, and the pressure can be several powers of ten off, so any etching, onset or end of growth there is unsure. Near or below the simulated amounts of O*, DFT's layers rebuild the face or react, so their saturation is unsure, and a real face may go on reacting. Whether rev-vdW-DF2 has a window rests on which adsorbates are assumed to crowd each other.", "rev-vdW-DF2": {"outcomes": {"50 to 150 °C": "no growth of Ru, with solid RuO2 favoured", "175 °C": "self-limited growth, with solid RuO2 favoured", "200 to 625 °C": "self-limited growth", "650 °C": "etching"}, "°C": [100, 150, 200, 250, 300, 350, 400], "Ru in a cycle": [0, 0, 2.0, 3.0, 3.1, 3.3, 4.2], "Ru from the precursor alone, with no sink for its carbon": [0, 0, 0, 0, 0, 0, 0], "Ru from the precursor alone, if its residues can form solids, and its carbon graphite, with no barrier": [0, 0, 0, 0, 0.026, 4.5, 6.3], "earlier_cycles_that_did_grow_where_the_last_doesn't,_if_ten_or_more": {"75 °C": 11}, "C left in broken ligands by its first dose": [12, 17, 17, 18, 18, 18, 18], "at_150_°C_where_the_cycles_give_no_growth": {"left_on_each_nm2": {"O*": 15, "CCHCHC*": 4.5}, "most_limiting_step": "None was confirmed. Making Ru(Cp)* → Ru* + (Cp)* ten times faster both ways raises the growth a few cycles later from 1.4e-05 to 3.4e-05, the most of 3 tried that pile up no residue, but that gain fades. Over the last 20 of 200 more cycles the mean growth is 5.4e-06 with that haste, and 7e-06 without. No other step was followed so long."}}, "r²SCAN+rVV10": {"outcomes": {"50 to 175 °C": "no growth of Ru, with solid RuO2 favoured", "200 °C": "self-limited growth, with solid RuO2 favoured", "225 to 650 °C": "self-limited growth"}, "°C": [100, 150, 200, 250, 300, 350, 400], "Ru in a cycle": [0, 0, 1.4, 2.9, 3.1, 3.2, 3.6], "Ru from the precursor alone, with no sink for its carbon": [0, 0, 0, 0, 0, 0, 0], "Ru from the precursor alone, if its residues can form solids, and its carbon graphite, with no barrier": [0, 0, 0, 0, 0, 0.3, 4.6], "earlier_cycles_that_did_grow_where_the_last_doesn't,_if_ten_or_more": {"100 °C": 15, "175 °C": 16}, "C left in broken ligands by its first dose": [10, 16, 17, 17, 18, 18, 18], "at_175_°C_where_the_cycles_give_no_growth": {"left_on_each_nm2": {"O*": 15, "CCHCHC*": 4.3}, "most_limiting_step": "CCHCHC* → 2 CHC*, in the dose and purge of O2. Its barrier on the bare face is 1.52 eV. Made ten times faster both ways, it raises the growth a few cycles later from 0.15 to 1.8, the most of 26 tried that pile up no residue. Over the last 20 of 200 more cycles the mean growth is 1.9 with that haste, and 0.15 without."}}, "optB88-vdW": {"outcomes": {"50 to 150 °C": "no growth of Ru, with solid RuO2 favoured", "175 °C": "self-limited growth, with solid RuO2 favoured", "200 to 625 °C": "self-limited growth", "650 °C": "etching"}, "°C": [100, 150, 200, 250, 300, 350, 400], "Ru in a cycle": [0.0059, 0, 1.1, 3.0, 3.1, 3.2, 3.7], "Ru from the precursor alone, with no sink for its carbon": [0, 0, 0, 0, 0, 0, 0], "Ru from the precursor alone, if its residues can form solids, and its carbon graphite, with no barrier": [0, 0, 0, 0, 0.01, 4.5, 5.7], "C left in broken ligands by its first dose": [12, 17, 17, 18, 18, 18, 18], "at_150_°C_where_the_cycles_give_no_growth": {"left_on_each_nm2": {"O*": 15, "CCHCHC*": 4.5}, "most_limiting_step": "None was confirmed. Making Ru(Cp)* → Ru* + (Cp)* ten times faster both ways raises the growth a few cycles later from 9.8e-06 to 1.6e-05, the most of 2 tried that pile up no residue, but that gain fades. Over the last 20 of 200 more cycles the mean growth is 4.3e-06 with that haste, and 4.3e-06 without. No other step was followed so long."}}, "RPBE": {"outcomes": {"50 to 175 °C": "no growth of Ru, with solid RuO2 favoured", "200 to 400 °C": "self-limited growth", "425 to 650 °C": "etching"}, "°C": [100, 150, 200, 250, 300, 350, 400], "Ru in a cycle": [0, 0, 0.66, 0.95, 0.53, 0.33, 0.16], "Ru from the precursor alone, with no sink for its carbon": [0, 0, 0, 0, 0, 0, 0], "Ru from the precursor alone, if its residues can form solids, and its carbon graphite, with no barrier": [0.018, 0.014, 0.012, 0.012, 0.013, 0.011, 0.011], "earlier_cycles_that_did_grow_where_the_last_doesn't,_if_ten_or_more": {"100 °C": 10, "150 °C": 10, "175 °C": 15}, "C left in broken ligands by its first dose": [6.4, 6.3, 7.6, 7.2, 4.8, 3.4, 3.2], "at_175_°C_where_the_cycles_give_no_growth": {"left_on_each_nm2": {"O*": 11, "CCHCHC*": 4.2, "C*": 0.065}, "most_limiting_step": "CCHCHC* → 2 CHC*, in the dose and purge of O2. Its barrier on the bare face is 1.53 eV. Made ten times faster both ways, it raises the growth a few cycles later from 0.086 to 0.64, the most of 34 tried that pile up no residue. Over the last 20 of 200 more cycles the mean growth is 0.71 with that haste, and 0.086 without."}}, "rev-vdW-DF2, if every adsorbate crowds every other": {"50 to 100 °C": "no growth of Ru, with solid RuO2 favoured", "125 to 375 °C": "no growth of Ru, with solid C favoured", "400 to 475 °C": "self-limited growth, with solid C favoured", "500 °C": "etching, with solid RuO2 favoured", "525 to 650 °C": "etching"}}, "one_simulated_cycle": {"about": "Cycle 3 of rev-vdW-DF2's simulation at 300 °C, on each nm². Only the largest amounts are given.", "doses": [{"dose": "Ru(C2H5)Cp(CO)2", "gases_given_off_less_taken_up": {"H2(g)": 7.2, "CO2(g)": 4.2, "Ru(C2H5)Cp(CO)2(g)": -3.1, "CO(g)": 2.8, "C2H4(g)": 1.6, "H2O(g)": 0.65}, "left_after_its_purge": {"O*": 7.4, "CCHCHC*": 4.4}}, {"dose": "O2", "gases_given_off_less_taken_up": {"O2(g)": -23, "CO2(g)": 18, "H2O(g)": 4.4}, "left_after_its_purge": {"O*": 13}}]}, "simulated_window_up_to_400_°C": {"rev-vdW-DF2": "200 to 400 °C", "r²SCAN+rVV10": "225 to 400 °C", "optB88-vdW": "200 to 400 °C", "RPBE": "200 to 400 °C", "agreement": "All have one, and share 225 to 400 °C.", "rev-vdW-DF2, if every adsorbate crowds every other": "none", "what the precursor's own deposition leaves of each window if its carbon can also become graphite with no barrier": {"rev-vdW-DF2": "200 to 300 °C", "r²SCAN+rVV10": "225 to 350 °C", "optB88-vdW": "200 to 300 °C", "RPBE": "200 to 400 °C"}, "caveat": "Within rev-vdW-DF2's window, a long dose of the precursor by itself favours solid C. It might go on decomposing on that solid, which the model can't show, so a real window may end far lower.", "solids_within_a_cycle": "At 300 °C rev-vdW-DF2 favours solid C after Ru(C2H5)Cp(CO)2, by 0.72 eV an atom; and RuO2 after O2, by 0.68 eV an atom. The model keeps such atoms on top, for another dose to remove, so a real film may be less pure, or that solid.", "self-limited growth, without the window's other conditions": {"rev-vdW-DF2": "175 to 400 °C", "r²SCAN+rVV10": "200 to 400 °C", "optB88-vdW": "175 to 400 °C", "RPBE": "200 to 400 °C"}}}